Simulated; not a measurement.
{"subject": "Diffusion of one Ru adatom on Co(0001) with a quarter monolayer of O", "series": ["Adatoms on Co(0001) with a quarter monolayer of O, in which the adatom changes", "Ru adatoms on Co(0001), with a quarter monolayer of an adsorbate, in which the adsorbate changes"], "substrate": "The cell has Co₆₄O₄ and one adatom, in 10.06 × 10.06 Å at 60°, and is 23.2 Å high. It was cut from the hcp crystal (a = 2.516 Å in RPBE, and r²SCAN+rVV10's c/a of 1.626), with close-packed rows along x, and its lowest 32 atoms are held. The added element's arrangement is a chosen model, p(2×2) and begun in the hcp hollows, and wasn't compared with others, such as mixed, clustered or misfitted ones. In RPBE the slab's moments of over 0.3 μB are all parallel. The clean slab was relaxed in each semilocal method, also from one random shake, which found nothing lower by over 0.02 eV. No other reconstruction was tried, whatever the real face does.", "method": {"RPBE": "Plane-wave PAW in the DFT code, with a cutoff of 510 eV (the middle of a smooth one), 3 × 3 k-points centred on Γ, Gaussian smearing of 0.15 eV extrapolated to zero, and a dipole correction. Spin is collinear, with a free moment. Each site and saddle is converged to 0.03 eV/Å on DFT's own forces, and each saddle's DFT curvature along its path is negative or nearly zero, unless a doubt says otherwise. Forces had an SCF tolerance of 1e-6 eV an atom, which is looser than the default. Each energy had the default, and the program's search for lower electronic states. In a magnetic slab that search keeps the order of the slab's moments.", "r²SCAN+rVV10": "Converged in the same way at its own lattice constant (-2.1%), with a cutoff of 570 eV. RPBE's points didn't give its barriers, so it had a search of its own, from those paths.", "search": "The learned potential PET-MAD-S v1.6.0, corrected to this case's 57 RPBE points, proposed the structures. From 9 unlike places it found 5 sites and traced 12 paths between sites. Exchange with the surface's atoms isn't covered. Every energy here is DFT's, but which sites a saddle joins, and the stability of each point in other directions, rest on that corrected potential.", "left_out": "The energies have no zero-point or thermal part, and no spin–orbit coupling. The cell is neutral, and the surface has no defects but those named."}, "known_errors": ["No measurement on a strained, capped, alloyed or partly covered metal was compared. Against 87 measured barriers on flat faces, mostly of metals, r²SCAN+rVV10's median error is 26% (0.08 eV), more often too high than too low, which misses our mark of 20%. Between cases that share an adatom or a substrate and differ by over 0.1 eV, it has the right order in 169 of 186 pairs, with a mean error of 47% of the mean difference. The measurements have errors too, and those of different laboratories sometimes differ severalfold. On the 67 that all three have, the median errors are 25% in r²SCAN+rVV10, 26% in PBEsol and 19% in RPBE.", "Against 26 measured adsorption energies of metal atoms, nearly all on metals, r²SCAN+rVV10's median error is 26% (0.53 eV; always guessing the measured median gives 15%), and it binds too strongly in 21. That misses our mark of 10%.", "A harder search from other starts, begun on another potential, was made for 24 random cases of this sort. It changed none of 31 barriers by over 0.03 eV, and 2 more had a value in only one of the searches. Rearranged structures are only met by chance, and it met one over 0.1 eV below the usual search's lowest in 1 of those cases. In one its lowest site was 1.6 eV (20%) higher.", "In 15 random cases on flat metals, two more layers with a finer k-mesh and more vacuum changed barriers by a mean of 0.01 eV (2% of their mean size) and at most 0.03 eV, and adsorption energies by a mean of 0.04 eV (1% or less of their mean size) and at most 0.14 eV. In 1 case the larger cell gave no barrier. In one more the two cells' lowest sites were unlike structures, 2.8 eV apart.", "In 11 random cases on flat metals, a wider cell changed barriers by a mean of 0.01 eV (3% of their mean size) and at most 0.07 eV, and adsorption energies by a mean of 0.04 eV (1% of their mean size) and at most 0.11 eV. In one more the two cells' lowest sites were unlike structures, 1.1 eV apart."], "meanings": "An adsorption energy is from the clean slab and the free atom, and is negative where the atom binds. A barrier for hopping is the highest saddle on the lowest route that was found from the adatom's lowest site to a copy of it, less that site's energy. A structure counts as rearranged, and not as a site, if an atom of the slab has left its place, or if the adatom lies over 2 Å below where it would touch the slab from above (by covalent radii). The capping O isn't counted in that height, so a site may lie between the caps or under them. At a site the O may have moved to the next hollow, but not off the slab.", "energies_eV": {"barrier for hopping, in the easiest direction": {"RPBE": 0.236, "r²SCAN+rVV10": 0.402}, "adsorption energy": {"RPBE": -3.776, "r²SCAN+rVV10": -4.661}}, "rates_per_second": {"about": "At 25, 100, 250 and 400 °C, for crossing one copy of that saddle from the site that its barrier counts from, by transition-state theory with no tunnelling or recrossing. The prefactors haven't been checked against measurements, and an error of 0.1 eV in a barrier changes a rate 49-fold at 25 °C and 5.6-fold at 400 °C.", "hopping, in the easiest direction": {"prefactor": "6.2e12, 7.8e12, 1.1e13, 1.4e13 (assumed to be kT/h, so these rates may be tenfold off or more)", "RPBE": "6.4e8, 5.0e9, 5.8e10, 2.4e11", "r²SCAN+rVV10": "1.0e6, 2.9e7, 1.5e9, 1.4e10"}}, "routes_in_RPBE": {"barrier for hopping, in the easiest direction": "Routes of this height span the whole plane. On the corrected potential one of them has 8 moves, of 0.2, 1.3, 0.4, 0.6, 0.4, 1.3, 0.2 and 0.5 Å, and advances by (2.5, 4.4) Å. A move of under 0.3 Å is the surface's own rearrangement, such as a dimer's flip."}, "sites_and_saddles_in_RPBE": {"lowest site": {"nearest_neighbours_A": "1 O at 1.98, 1 O at 2.13, 1 Co at 2.32, 1 Co at 2.35, 1 Co at 2.47", "height_over_the_clean_slab's_outermost_atom_A": 0.6, "most_displaced_atom_of_the_slab": "O, by 0.99 Å, with its neighbours 1 Co at 1.93, 1 Co at 1.97, 1 Ru at 1.98 Å", "adatom's_Bader_charge_e": 0.51, "adatom's_Hirshfeld_moment_muB_along_the_top_layer's": 1.5, "change_in_the_work_function_eV": -0.48, "atoms_around_the_adatom_A": "Ru 0.00 0.00 0.00; O 1.98 0.03 -0.11; O -2.07 -0.29 -0.41; Co 0.28 1.25 -1.93; Co -1.00 -1.12 -1.81; Co 1.52 -1.05 -1.64; Co -2.23 1.20 -1.68; Co 2.73 1.14 -1.56; Co 0.26 -3.19 -1.73; Co 0.27 -0.31 -3.76; Co -1.03 3.35 -1.72; Co -3.50 -1.01 -1.68; Co 1.55 3.34 -1.73; O 0.27 4.11 -0.59"}, "saddle of the hop": {"energy_over_the_lowest_site_eV": 0.236, "place": "0.3 Å from a bridge", "nearest_neighbours_A": "1 O at 1.98, 1 Co at 2.32, 1 Co at 2.39, 1 Co at 2.67", "height_over_the_clean_slab's_outermost_atom_A": 0.67, "most_displaced_atom_of_the_slab": "O, by 0.55 Å", "adatom's_Bader_charge_e": 0.29, "adatom's_Hirshfeld_moment_muB_along_the_top_layer's": 1.78, "change_in_the_work_function_eV": -0.54, "adatom's_rough_share_of_the_motion_along_the_path": 0.39, "atoms_around_the_adatom_A": "Ru 0.00 0.00 0.00; O 1.01 -1.67 -0.30; Co 1.17 0.29 -1.99; Co -1.46 0.18 -1.88; Co -0.22 -2.02 -1.73; Co -0.14 2.34 -1.70; Co 2.32 -1.97 -1.72; O -1.46 3.13 -0.61; Co 2.31 2.37 -1.79; Co -2.68 -2.00 -1.78; Co -0.20 0.94 -3.83; Co -2.72 2.35 -1.78; Co 3.58 0.20 -1.91; Co 1.07 -1.27 -3.83"}, "other site 1": {"energy_over_the_lowest_site_eV": 0.132, "nearest_neighbours_A": "1 O at 1.99, 1 Co at 2.29, 1 Co at 2.42, 1 Co at 2.71", "height_over_the_clean_slab's_outermost_atom_A": 0.69, "most_displaced_atom_of_the_slab": "O, by 1.36 Å, with its neighbours 1 Co at 1.96, 1 Ru at 1.99, 1 Co at 2.02, 1 Co at 2.08 Å", "adatom's_Bader_charge_e": 0.26, "adatom's_Hirshfeld_moment_muB_along_the_top_layer's": 1.81, "change_in_the_work_function_eV": -0.6, "atoms_around_the_adatom_A": "Ru 0.00 0.00 0.00; O -0.52 -1.87 -0.43; Co -0.63 1.04 -1.95; Co 0.78 -1.32 -1.88; Co 1.86 0.86 -1.78; Co -1.84 -1.23 -1.73; Co 0.65 3.08 -1.79; Co -3.07 0.90 -1.92; Co 3.19 -1.28 -1.82; Co -0.59 -0.54 -3.83; Co -0.58 -3.41 -1.83; Co -1.82 3.09 -1.82"}, "other site 2": {"energy_over_the_lowest_site_eV": 0.183, "nearest_neighbours_A": "1 O at 1.83, 2 Co at 2.36, 1 Co at 2.58", "height_over_the_clean_slab's_outermost_atom_A": 0.74, "most_displaced_atom_of_the_slab": "O, by 1.69 Å, with its neighbours 1 Ru at 1.83, 1 Co at 1.90 Å", "adatom's_Bader_charge_e": 0.38, "adatom's_Hirshfeld_moment_muB_along_the_top_layer's": 1.65, "change_in_the_work_function_eV": -0.35, "atoms_around_the_adatom_A": "Ru 0.00 0.00 0.00; O -1.58 -0.91 0.15; Co 0.98 -0.95 -1.92; Co -0.33 1.33 -1.92; Co -1.63 -0.94 -1.75; Co 2.15 1.24 -1.95; Co -0.32 -3.06 -1.97; Co -2.81 1.25 -1.97; Co -0.35 -0.20 -3.85; Co 3.40 -0.94 -1.86; Co 0.89 3.41 -1.86; Co -1.56 3.42 -1.86; Co 2.19 -3.06 -1.86"}}, "in_the_other_searches": {"r²SCAN+rVV10": {"lowest site": {"nearest_neighbours_A": "1 O at 1.99, 1 O at 2.11, 1 Co at 2.30, 1 Co at 2.35, 1 Co at 2.50", "size_of_the_adatom's_moment_muB": 2.06}, "saddle of the easiest hop": {"nearest_neighbours_A": "1 O at 1.96, 1 Co at 2.29, 1 Co at 2.38, 1 Co at 2.57", "size_of_the_adatom's_moment_muB": 1.95}}}, "clean_surface": {"work_function_eV": {"RPBE": 5.34, "r²SCAN+rVV10": 5.63}, "top_layer's_d_band_centre_from_the_Fermi_level_eV": {"RPBE": {"Co": -1.46}}, "largest_Hirshfeld_moment_of_an_atom_muB": {"RPBE": 1.83, "r²SCAN+rVV10": 1.89}}, "free_atom": {"moment_muB": {"RPBE": 4.0, "r²SCAN+rVV10": 4.0}}, "run_times": ["r²SCAN+rVV10 relaxation of a bulk metal in the DFT code (2 atoms): 14 s on 8 vCPUs (AMD EPYC).", "r²SCAN+rVV10 relaxation of a clean slab (68 atoms): 439 s on 16 vCPUs (AMD EPYC).", "RPBE relaxation of a bulk metal in the DFT code (2 atoms): 13 s on 8 vCPUs (AMD EPYC).", "RPBE relaxation of a clean slab, 2 runs (68 atoms): 56 to 836 s each on 16 vCPUs (AMD EPYC, Intel Xeon).", "search for sites and paths on the learned potential PET-MAD-S v1.6.0 (69 atoms): 819 s on 8 vCPUs (Intel Xeon).", "RPBE single points that steer the search in the DFT code, 13 runs (69 atoms): 71 to 291 s each on 16 vCPUs (AMD EPYC, Intel Xeon, Intel Xeon 6975P-C).", "search for sites and paths on the learned potential PET-MAD-S v1.6.0, corrected to the DFT points so far, 10 runs (69 atoms): 344 to 1,335 s each on 8 vCPUs (AMD EPYC, Intel Xeon).", "search for sites and paths on the learned potential PET-MAD-S v1.6.0, corrected to the DFT points so far, 2 runs (69 atoms): 424 to 1,084 s each on 16 vCPUs (AMD EPYC).", "RPBE points that settle a minimum, and its search for lower states, in the DFT code, 4 runs (69 atoms): 481 to 1,787 s each on 16 vCPUs (AMD EPYC 9755, Intel Xeon, Intel Xeon 6975P-C).", "RPBE points that settle a saddle, and its search for lower states, in the DFT code, 5 runs (69 atoms): 393 to 964 s each on 16 vCPUs (AMD EPYC, Intel Xeon).", "RPBE single point of a clean slab, with the search for lower states, in the DFT code (68 atoms): 517 s on 16 vCPUs (Intel Xeon).", "RPBE states of a free atom in the DFT code (1 atoms): 18 s on 8 vCPUs (AMD EPYC).", "r²SCAN+rVV10 single point of a clean slab, with the search for lower states, in the DFT code (68 atoms): 590 s on 16 vCPUs (Intel Xeon 6975P-C).", "r²SCAN+rVV10 states of a free atom in the DFT code (1 atoms): 60 s on 8 vCPUs (AMD EPYC).", "r²SCAN+rVV10 points that settle a minimum, and its search for lower states, in the DFT code, 3 runs (69 atoms): 1,327 to 2,965 s each on 16 vCPUs (Intel Xeon).", "r²SCAN+rVV10 points that settle a saddle, and its search for lower states, in the DFT code, 4 runs (69 atoms): 884 to 1,838 s each on 16 vCPUs (AMD EPYC, Intel Xeon).", "r²SCAN+rVV10 single points that steer the search in the DFT code, 2 runs (69 atoms): 218 to 268 s each on 16 vCPUs (Intel Xeon)."]}